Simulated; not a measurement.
{"step": "MoHOF3* → MoOF3* + H*", "face": "Mo(110)", "about": "Part of a network of reactions for the thermal atomic layer deposition of Mo on itself. The slab was cut from the crystal at rev-vdW-DF2's lattice (a = 3.149 Å), and is 6.7 Å thick, with its lowest 50% of atoms held. In rev-vdW-DF2's tests of this slab with Cl, CO and an adatom, a finer k-mesh than the energies' moved an energy of adsorption by up to 0.03 eV (1.5%), a wider cell (where the site was the same) by 0.02 eV (0.8%), and more held layers by 0.02 eV (0.9%), where the percentages are of those energies' mean size. ", "method": "Plane-wave PAW DFT in our DFT code. rev-vdW-DF2 made the structures and vibrations, from starts that learned potentials proposed, and r²SCAN+rVV10, optB88-vdW and RPBE are single points on those structures. optB88-vdW is close kin to rev-vdW-DF2, so their agreement shows little, and RPBE has no dispersion, so it binds large fragments too weakly. A star marks what is adsorbed. Each fragment is alone in its cell on a clean face, where a film that grows is crowded and rough. Energies are electronic, with no zero-point energy unless they say so. The slab is Mo64, with its lowest 32 atoms held, in a cell of 1.12 nm² by 22.5 Å, with a dipole correction. Its k-mesh is 2×2 shifted for structures and 3×3 for energies, which are extrapolated from a Gaussian smearing of 0.2 eV. Each energy had a search for lower electronic states. rev-vdW-DF2's also tested for a magnet, and the other methods have spin only where it found one. Wavenumbers are with the slab held still, so by the reduced mass the stretch of a bond to one of its atoms is too low, by up to about half where that atom is much the lighter. Reactants and products are each at their lowest found, and apart, from runs that aren't among those timed here. Atoms count as bonded within 1.22 times the sum of their covalent radii plus 0.1 Å, and hollows of different stacking aren't told apart.", "search": "The learned potential PET-MAD began 18 scans and 40 guesses with the bonds half made, and refined the lowest, which it also tried at 24 other places. Another learned potential climbed from 32 copies of the lowest tops. DFT tried 4 of the lowest paths, and a lower one may exist. Moves between sites and conformers are taken to be faster than the step. One calculator jumped between all these structures, which is the likely cause of any warning on its trajectory's energy.", "known_errors": ["Against 15 barriers of small molecules on Ru, Rh, Ir and NiAl, derived from measurements (three are those of functionals that match molecular beams, one of them RPBE), the mean absolute error was 0.41 eV (46% of the mean size) in rev-vdW-DF2, 0.50 (55%) in r²SCAN+rVV10, 0.35 (39%) in optB88-vdW and 0.16 (18%) in RPBE. On average rev-vdW-DF2 put the 7 from the gas 0.56 eV (77%) too low, the 5 splittings on the surface 0.29 eV (31%) too low and the 3 recombinations 0.28 eV (22%) too high. In rev-vdW-DF2, 29 differences between them of over 0.2 eV (0.87 on average) were 58% off, and 86% had the right sign. So rev-vdW-DF2 missed our pass mark (0.2 eV and 25%, with differences under 50% off and 85% right in sign). RPBE met it. Trends between faces are barely tested. No measured case had a halogen, a precursor or a large ligand, or was on Mo or a silicide.", "In all 26 whole reactions that were checked against tabulated enthalpies (of metal halides, carbonyls and RuO₄), all four methods put the way from the gaseous precursor to the film too far uphill, by a mean 1.6 to 1.9 eV a molecule (47% to 57% of the mean size). Their spread doesn't show this error, and how it's shared among the steps is unknown.", "A random 162 steps were searched again on PET-MAD alone, about three times as hard and from another seed. In rev-vdW-DF2 its top was over 0.1 eV lower (about 14% of a typical barrier) in 24, and that much higher in 11. Only 10 of the lower ones were converged saddles that lead to the products, and those were at most 0.5 eV lower.", "As a test of the program alone, VASP made r²SCAN+rVV10 single points on the same structures for 1099 steps of smaller fragments without spin. Its barriers differed from our DFT code's by a mean 0.004 eV (0.6% of their mean size), and by at most 0.03."], "outcome": "The top is a saddle that was converged on DFT's forces, with a negative curvature along its mode. DFT relaxations from its two sides gave the structures before and after it. Those could stop at 0.05 eV/Å, so either may be a shelf and no true minimum.", "top_above_the_reactants_eV": {"rev-vdW-DF2": 0.27, "r²SCAN+rVV10": 0.23, "optB88-vdW": 0.27, "RPBE": 0.31, "range": "0.08 eV, 30% of their mean size (0.04 eV without RPBE)"}, "reaction_energy_eV": {"rev-vdW-DF2": -0.67, "r²SCAN+rVV10": -0.68, "optB88-vdW": -0.67, "RPBE": -0.89, "range": "0.22 eV, 30% of their mean size (0.01 eV without RPBE)", "signs": "agree"}, "rates": {"about": "By transition-state theory, at kT/h over the highest in free energy of the top and the two sides, with no tunnelling, diffusion or count of equivalent paths. Where two fragments meet, a constant is per site, and is to be multiplied by both coverages. The adsorbate's atoms vibrate harmonically on a rigid slab, with imaginary modes and those under 50 cm⁻¹ raised to that, which understates the entropy of what is loosely bound.", "°C": [200, 300, 400], "forward": {"rev-vdW-DF2_zero_point_change_to_the_top_eV": -0.07, "rev-vdW-DF2_prefactor_over_the_top_at_300_°C_per_s": "1.8e+13", "log10_rate_constant_per_s": {"rev-vdW-DF2": [11.1, 11.5, 11.9], "r²SCAN+rVV10": [11.5, 11.8, 12.1], "optB88-vdW": [11.1, 11.5, 11.8], "RPBE": [10.6, 11.1, 11.5], "range": [0.9, 0.7, 0.6], "range_without_RPBE": [0.4, 0.3, 0.3]}}, "backward": {"rev-vdW-DF2_zero_point_change_to_the_top_eV": -0.05, "rev-vdW-DF2_prefactor_over_the_top_at_300_°C_per_s": "1.1e+13", "log10_rate_constant_per_s": {"rev-vdW-DF2": [3.5, 5.2, 6.4], "r²SCAN+rVV10": [3.8, 5.5, 6.7], "optB88-vdW": [3.5, 5.2, 6.4], "RPBE": [0.7, 2.9, 4.5], "range": [3.1, 2.6, 2.2], "range_without_RPBE": [0.3, 0.3, 0.3]}}}, "in_rev-vdW-DF2": {"apart": {"MoHOF3*": "Mo to 4 Mo; F to 1 Mo (×2); H to 1 Mo; O to 3 Mo", "MoOF3*": "Mo to 4 Mo; F to 1 Mo (×2); O to 1 Mo", "H*": "H to 3 Mo"}, "along_the_path": {"before": {"eV_against_the_top_on_the_structures_mesh": -0.07, "parting_Mo1–H5_Å": 1.89, "bonded": "Mo to 3 Mo; F to 2 Mo; F to 1 Mo; H to 1 Mo; O to 3 Mo"}, "top": {"eV_against_the_top_on_the_structures_mesh": 0.0, "parting_Mo1–H5_Å": 2.33, "bonded": "Mo to 3 Mo; F to 2 Mo; F to 1 Mo; H to 1 Mo; O to 3 Mo"}, "after": {"eV_against_the_top_on_the_structures_mesh": -0.75, "parting_Mo1–H5_Å": 3.69, "bonded": "Mo to 4 Mo; F to 1 Mo (×2); H to 3 Mo; O to 3 Mo"}}, "at_the_top": {"bonds_to_the_slab_Å": {"Mo1–Mo(s)": [2.53, 2.61, 2.73], "F2–Mo(s)": [2.24, 2.28], "F3–Mo(s)": [2.23], "H5–Mo(s)": [1.84], "O6–Mo(s)": [2.08, 2.09, 2.19]}, "own_bonds_Å": {"Mo1–F2": 2.2, "Mo1–F3": 2.06, "Mo1–F4": 1.89, "Mo1–O6": 2.03}, "bader_charge_e": -2.04, "bader_charges_e": {"Mo1": 1.43, "F2": -0.71, "F3": -0.67, "F4": -0.61, "H5": -0.38, "O6": -1.1}, "work_function_eV": {"clean": 4.84, "with_it": 5.31}, "d_band_centre_of_the_bonded_atoms_when_clean_eV": -0.21, "largest_move_of_a_slab_atom_Å": 0.19, "wavenumbers_cm-1": "535i 63 98 113 141 167 191 214 250 290 339 346 425 470 525 547 622 1477", "structure_Å": "Mo1 0.00 0.00 2.10; F2 -1.05 1.92 1.85; F3 1.83 -0.90 2.34; F4 0.48 0.97 3.64; H5 -2.25 -0.15 1.53; O6 -0.20 -1.87 1.33; Mo(s) -1.51 -0.92 0.02; Mo(s) 1.42 -1.00 0.15; Mo(s) 0.43 1.56 0.15; Mo(s) -2.39 1.72 0.06; Mo(s) -0.46 -3.50 0.07"}}, "run_times": ["a search for a fragment's poses with the learned potential PET-MAD (70 atoms): 541 s on 16 vCPUs (Intel Xeon).", "a search for a step's saddles with the learned potential PET-MAD (70 atoms): 1,063 s on 16 vCPUs (AMD EPYC).", "rev-vdW-DF2 search for a saddle and its ends in our DFT code, with the learned potential PET-MAD choosing the steps, 2 runs (70 atoms): 551 to 1,207 s each on 16 vCPUs (AMD EPYC, Intel Xeon).", "rev-vdW-DF2 relaxation of a slab in our DFT code (64 atoms): 29 s on 16 vCPUs (AMD EPYC).", "rev-vdW-DF2 single point on a slab in our DFT code, with a search for lower electronic states, 3 runs (64 to 70 atoms): 19 to 832 s each on 16 vCPUs (AMD EPYC, Intel Xeon).", "r²SCAN+rVV10 single point on a slab in our DFT code, with a search for lower electronic states, 2 runs (64 to 70 atoms): 123 to 161 s each on 16 vCPUs (AMD EPYC).", "optB88-vdW single point on a slab in our DFT code, with a search for lower electronic states, 2 runs (64 to 70 atoms): 37 to 45 s each on 16 vCPUs (AMD EPYC).", "RPBE single point on a slab in our DFT code, with a search for lower electronic states, 2 runs (64 to 70 atoms): 32 to 45 s each on 16 vCPUs (AMD EPYC).", "searches for saddles and their ends with a learned potential, and not DFT (70 atoms): 21 s on one shared H100.", "rev-vdW-DF2 force constants of an adsorbate by finite differences in our DFT code (70 atoms): 417 s on 16 vCPUs (AMD EPYC)."]}